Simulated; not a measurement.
{"fragment": "H", "formula": "H", "covered_by": "C*, 6 in the cell, or 5.4 a nm²", "face": "Mo(321)", "about": "Part of a network of reactions for the thermal atomic layer deposition of Mo on itself. The slab was cut from the crystal at rev-vdW-DF2's lattice (a = 3.149 Å), and is 8.2 Å thick, with its lowest 45% of atoms held. It has narrow (110) terraces, between close-packed steps. In rev-vdW-DF2's tests of this slab with Cl, CO and an adatom, a finer k-mesh than the energies' moved an energy of adsorption by up to 0.02 eV (0.9%), a wider cell (where the site was the same) by 0.010 eV (0.5%), and more held layers by 0.007 eV (0.4%), where the percentages are of those energies' mean size.", "method": "Plane-wave PAW DFT in our DFT code. rev-vdW-DF2 made the structures and vibrations, from starts that learned potentials proposed, and r²SCAN+rVV10, optB88-vdW and RPBE are single points on those structures. optB88-vdW is close kin to rev-vdW-DF2, so their agreement shows little. RPBE has no dispersion, so it binds large fragments too weakly, to the slab and to each other. A star marks what is adsorbed. Energies are electronic, with no zero-point energy unless they say so. PET-MAD ran with D3 dispersion. The slab is Mo66, with its lowest 30 atoms held, in a cell of 1.11 nm² by 22.5 Å, with a dipole correction. Its k-mesh is 2×2 shifted for structures and 3×3 for energies, which are extrapolated from a Gaussian smearing of 0.2 eV. Each energy had a search for lower electronic states. rev-vdW-DF2's also tested for a magnet, and the other methods have spin only where it found one. In a bond or a structure the slab's atoms are marked (s) and the layer's (l), and z is from the slab's highest atom under the layer alone. Atoms count as bonded within 1.22 times the sum of their covalent radii plus 0.1 Å, and hollows of different stacking aren't told apart. Wavenumbers are with the slab held still, so by the reduced mass the stretch of a bond to one of its atoms is too low, by up to about half where that atom is much the lighter. The layer is held still too, so the stretch of a heavy atom's bond to one of its light atoms can be several times too low. The layer's copies are spectators, and whatever the equation names is added to them. Every structure has that same count, which stay whole on the slab but are arranged anew, and its energy is taken against the layer alone, as its own search arranged it, which needn't be the lowest way. What is added can squeeze the spectators into the rest of a small cell, which can cost more than on a wide face at this coverage. Only a metal atom that is added, bare or in a complex, may bond to spectators, and not if one of its ligands is their like. Any other bond to one counts as another species, and so as another step. Whether such a layer would form, or last at a process's temperature, isn't tested here.", "the_layer_alone_in_rev-vdW-DF2": {"copies_by_their_bonds": {"C to 5 Mo": 5, "C to 4 Mo": 1}, "it_rebuilds_the_face": "It moves atoms of the slab by up to about 1.0 Å."}, "known_errors": ["Against 9 binding energies of H, O and small molecules on Ru, Rh and Ir, derived from measurements, the mean absolute error was 0.33 eV (29% of the mean size) in rev-vdW-DF2, 0.49 (43%) in r²SCAN+rVV10, 0.33 (29%) in optB88-vdW and 0.29 (25%) in RPBE. In rev-vdW-DF2, all of them were too strong. RPBE's error is mostly that of NH₃ and two alkanes, which it binds too weakly or not at all. In rev-vdW-DF2, 7 differences between them of over 0.2 eV (0.61 on average) were 25% off, and 100% had the right sign. So rev-vdW-DF2 missed our pass mark (0.2 eV and 25%, with differences under 50% off and 85% right in sign). Trends between faces are barely tested. No measured case had a halogen, a precursor or a large ligand, or was on Mo or a compound.", "That check is of clean faces. Among spectators only two values were checked, water's binding among O on Ru and CO's barrier to burning among O on Rh (with 0.44 of a layer, against the measured 0.5), and the mean absolute error was 0.18 eV (20% of the mean size) in rev-vdW-DF2, 0.33 (37%) in r²SCAN+rVV10, 0.18 (21%) in optB88-vdW and 0.27 (30%) in RPBE. These are too few for a pass.", "A lower arrangement may exist. A fragment that is no step's reactant has seldom had such a start.", "Of 161 random states and tops on covered faces, a search twice as long from another seed found one lower by over 0.1 eV for 29 (18%), by 1.12 eV at most, and only a higher one for 25. It found one for 1 of the 2 that had none.", "In 14 random cases with no spin in the narrower cells, VASP's r²SCAN+rVV10 gave the saddles' heights over their two ends within 0.008 eV of this program's on average (1.0% of their mean size), and 0.04 eV at worst."], "search": "The learned potential PET-MAD relaxed 124 starts, and then 64 changes to the lowest. Some were set aside, as it bonded to a spectator (1 start). Another learned potential relaxed the lowest again. DFT relaxed 5 of the proposed structures.", "reaction": "0.5 H2(g) → H*", "its_energy_eV": {"covered": {"rev-vdW-DF2": -0.99, "r²SCAN+rVV10": -1.18, "optB88-vdW": -0.96, "RPBE": -0.9, "range": "0.28 eV, 28% of their mean size (0.22 eV without RPBE)", "signs": "agree"}, "clean": {"rev-vdW-DF2": -0.77, "r²SCAN+rVV10": -0.9, "optB88-vdW": -0.75, "RPBE": -0.69}}, "rise_from_the_clean_face_eV": {"rev-vdW-DF2": -0.23, "r²SCAN+rVV10": -0.29, "optB88-vdW": -0.21, "RPBE": -0.21, "range": "0.08 eV, 34% of their mean size (0.08 eV without RPBE)", "signs": "agree"}, "in_rev-vdW-DF2": {"bonded": "H to 2 Mo", "bonded_on_the_clean_face": "H to 2 Mo", "bonds_to_the_slab_Å": {"H1–Mo(s)": [1.89, 1.91]}, "bader_charge_e": -0.46, "work_function_eV": {"the_layer_alone": 4.44, "with_it": 4.55}, "wavenumbers_cm-1": "413 1148 1342", "to_the_nearest_spectators_Å": ["H1–C(l) 3.45", "H1–C(l) 3.59", "H1–C(l) 4.03"], "structure_Å": "H1 0.00 0.00 0.99; Mo(s) 0.30 -1.16 -0.49; Mo(s) -1.09 1.01 -0.19; C(l) -3.00 0.58 -0.62; C(l) 0.74 -3.18 -0.50; C(l) 3.63 -1.04 -0.43"}, "notes_on_the_results": {"doubts": ["H*, with the layer, moves an atom of the slab by about 0.86 Å, so it doesn't simply lie on the face as that was cut."]}, "run_times": ["a search for a fragment's layers with the learned potential PET-MAD (84 atoms): 1,923 s on 16 vCPUs (AMD EPYC).", "anneals by molecular dynamics, and relaxations with a learned potential, and not DFT (72 atoms): 111 s on one shared H100.", "relaxations with a learned potential, and not DFT, 2 runs (72 to 73 atoms): 1 s each on one shared H100.", "rev-vdW-DF2 relaxation of a slab in our DFT code, 10 runs (72 to 73 atoms): 43 to 159 s each on 16 vCPUs (AMD EPYC, Intel Xeon).", "rev-vdW-DF2 single point on a slab in our DFT code, with a search for lower electronic states, 5 runs (72 to 73 atoms): 28 to 396 s each on 16 vCPUs (AMD EPYC, Intel Xeon).", "a search for a fragment's poses with the learned potential PET-MAD (67 atoms): 62 s on 16 vCPUs (AMD EPYC).", "a search for a fragment's poses among spectators with the learned potential PET-MAD (73 atoms): 394 s on 16 vCPUs (AMD EPYC).", "r²SCAN+rVV10 single point on a slab in our DFT code, with a search for lower electronic states, 3 runs (72 to 73 atoms): 117 to 238 s each on 16 vCPUs (AMD EPYC, Intel Xeon).", "optB88-vdW single point on a slab in our DFT code, with a search for lower electronic states, 3 runs (72 to 73 atoms): 43 to 80 s each on 16 vCPUs (AMD EPYC).", "RPBE single point on a slab in our DFT code, with a search for lower electronic states, 3 runs (72 to 73 atoms): 51 to 124 s each on 16 vCPUs (AMD EPYC, Intel Xeon).", "rev-vdW-DF2 force constants of an adsorbate by finite differences in our DFT code (73 atoms): 137 s on 16 vCPUs (AMD EPYC)."]}